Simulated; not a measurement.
{"formula": "Gd4B3C4", "space_group": "P2/m", "property": "Bader charges", "method": {"name": "r²SCAN, with Bader's analysis of the density", "program": "our DFT code", "known_error": "In our tests on over 100 crystals, our DFT code's and VASP's mean charges of an element differed by 0.01 e in the median, and by about 0.3 e at most, in perchlorates, where our DFT code's match a calculation with all the electrons."}, "notes": ["Sites are numbered by element in the order of the structure's list, and are given only where an element's atoms differ by 0.05 e or more.", "A Bader charge is not an oxidation state: in a salt it's usually smaller, and in an alloy it also counts how the atoms share the space.", "Our own script averages the atoms' charges, and gives any maximum of the density on a bond between two like atoms of a non-metal or metalloid to those atoms.", "Electrons between the atoms, as in an electride, count as an atom's unless the density has a maximum there.", "The remaining notes are on the crystal's structure and ground state.", "r²SCAN can choose the wrong magnetic order in a metal."], "caution": "The crystal's structure or ground state is in some doubt; see the notes after the results.", "values": {"mean_charges_e": {"Gd": 1.73, "B": 0.79, "C": -2.32}, "charges_of_unlike_sites_e": {"Gd1": 1.76, "Gd2": 1.7, "B1": 1.56, "B2": 0.41}, "mean_basin_volumes_Å3": {"Gd": 16.1, "B": 8.3, "C": 17.3}}, "structure": {"cell": {"a": 3.651, "b": 3.66, "c": 11.967, "beta": 97.18}, "sites": [["Gd", "2m", 0.2384, 0, 0.3466], ["Gd", "2n", 0.3522, 0.5, 0.8648], ["B", "1a", 0, 0, 0], ["B", "2n", 0.1788, 0.5, 0.5492], ["C", "2m", 0.1349, 0, 0.1208], ["C", "2n", 0.2676, 0.5, 0.6718]], "relaxed_in": "r²SCAN", "starting_structure": "a measured one from the Crystallography Open Database"}, "ground_state": {"method": "r²SCAN", "program": "our DFT code", "energy_above_hull_meV_per_atom": 5, "magnetic_order": "antiferromagnetic", "kind_of_order_is_decided_in_this_method": false}, "notes_on_the_results": {"notes": ["The remaining notes are on the crystal's structure and ground state.", "The crystal's relaxation began in space group P-1 with 11 atoms in the primitive cell, and ended within 0.03 Å of the higher symmetry of space group P2/m.", "The magnetic order is undecided, since the lowest states are too close to rank with confidence."]}, "run_times": {"this_property": ["Our DFT code, r²SCAN single point with Bader charges (22 atoms, 280 k-points, spin-polarised): 88 s on 16 vCPUs (AMD EPYC)."]}}